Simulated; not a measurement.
{"formula": "Tl2SnS3", "space_group": "Cmcm", "property": "relaxed structure and ground state", "method": {"name": "RPBE", "program": "dft", "in_general": "The crystal is relaxed with density functional theory in a plane-wave PAW code, using RPBE, a GGA functional, with spin. DFT starts from a learned potential's guess (PET-MAD or PET-OMat) where that lies near the starting structure, and from the starting structure too where the guess goes far. A few collinear magnetic orders are tried wherever a moment survives, and the relaxation keeps the starting symmetry unless such an order lowers it. All this is at 0 K, for perfectly ordered crystals, without zero-point energy, spin–orbit coupling, a Hubbard U or long-range dispersion forces.", "caveats": ["Spin–orbit coupling, which is left out, may narrow this gap. In our tests on 202 insulators with thallium, pooled over methods from PBE and r²SCAN to hybrids and G₀W₀, it took 0.15 eV off the gap in the median, and up to 1.0."]}, "values": {"volume_Å3_per_atom": 39.19, "density_g_per_cm3": 4.4, "formation_energy_eV_per_atom": -0.41, "band_gap_eV": 1.38, "least_direct_gap_eV": 1.38, "magnetic_order": "none"}, "structure": {"cell": {"a": 3.965, "b": 30.361, "c": 7.812}, "sites": [["Tl", "4c", 0, 0.0479, 0.25], ["Tl", "4c", 0, 0.8467, 0.25], ["Sn", "4c", 0, 0.6541, 0.25], ["S", "4c", 0, 0.2045, 0.25], ["S", "8f", 0, 0.3961, 0.511]], "relaxed_in": "RPBE", "starting_structure": "a measured one from the Crystallography Open Database", "before_relaxation": {"space_group": "C2/m", "cell": {"a": 23.052, "b": 3.837, "c": 7.386, "beta": 94.04}, "sites": [["Tl", "4i", 0.0059, 0, 0.2525], ["Tl", "4i", 0.1636, 0, 0.7875], ["Sn", "4i", 0.3509, 0, 0.7188], ["S", "4i", 0.2141, 0, 0.288], ["S", "4i", 0.4106, 0, 0.472], ["S", "4i", 0.413, 0, 0.9884]]}}, "measured": ["The calculation began from the structure of COD 1540278 (Monatshefte für Chemie 115, 1133, 1984)."], "notes_on_the_results": {"notes": ["Relaxed Tl₂SnS₃: space group Cmcm, 12 atoms in the primitive cell, 39.19 Å³ per atom, 4.40 g/cm³", "The crystal began in space group C2/m with 12 atoms in the primitive cell, and ended within 0.03 Å of this higher symmetry.", "Neighbours: Tl1 has 4 S at 3.21 Å [TlS₄, all to one side, with angles of 71, 76 and 116°]. Tl2 has 4 S at 3.22 Å [TlS₄, all to one side, with angles of 76, 79 and 124°]. Sn has 4 S (2 at 2.41 and 2 at 2.50 Å) [SnS₄ tetrahedron, angles 102 to 113°]. S1 has 2 Sn at 2.50 Å (105° apart). S2 has 1 Sn at 2.41 Å and 4 Tl (2 at 3.21 and 2 at 3.22 Å). The shortest Tl–Sn distance is 3.79 Å, Tl–Tl 3.96 Å and Sn–Sn 3.96 Å.", "The strongest bonds, judged by their lengths, form layers, and the shortest contact between those is Tl–S at 4.75 Å.", "DFT ends in this structure from a learned potential's guess, which lay near the starting structure.", "Formation energy: −0.410 eV per atom, from hcp Tl (space group P6_3/mmc), grey Sn (space group Fd-3m) and orthorhombic S₈ (space group Fddd).", "Magnetism: no moments survive from a start with parallel spins.", "Band gap (RPBE): 1.38 eV, direct, at Γ. The valence bands are as high at the zone-boundary point k = (0, 1, 0), to within 0.01 eV. Spin–orbit coupling, which is left out, may narrow this gap. In our tests on 202 insulators with thallium, pooled over methods from PBE and r²SCAN to hybrids and G₀W₀, it took 0.15 eV off the gap in the median, and up to 1.0. Here k is in the reciprocal axes of the conventional cell."]}, "run_times": {"this_calculation": ["RPBE single point (12 atoms, 36 k-points, spin-polarised): 8 s on 4 vCPUs (AMD EPYC).", "RPBE relaxation, 3 runs (12 atoms): from 9 s (80 k-points, 2 steps) to 41 s (60 k-points, 18 steps) on 16 vCPUs, summing to 67 s.", "RPBE single point with band energies (12 atoms, 36 k-points, bands at 59 k-points): 8 s on 16 vCPUs (Intel Xeon).", "RPBE single point with band energies (12 atoms, 36 k-points, bands at 11 k-points): 6 s on 4 vCPUs (AMD EPYC).", "Together these used 21 vCPU-minutes."]}}